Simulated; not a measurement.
{"formula": "Sn6Se5S", "space_group": "C2/m", "property": "Bader charges", "method": {"name": "r²SCAN+rVV10, with Bader's analysis of the density", "program": "our DFT code", "known_error": "In our tests on over 100 crystals, our DFT code's and VASP's mean charges of an element differed by 0.01 e in the median, and by about 0.3 e at most, in perchlorates, where our DFT code's match a calculation with all the electrons."}, "notes": ["A Bader charge is not an oxidation state: in a salt it's usually smaller, and in an alloy it also counts how the atoms share the space.", "Our own script averages the atoms' charges, and gives any maximum of the density on a bond between two like atoms of a non-metal or metalloid to those atoms.", "Electrons between the atoms, as in an electride, count as an atom's unless the density has a maximum there.", "The values leave out spin–orbit coupling.", "The remaining notes are on the crystal's structure and ground state.", "The ground state's two gaps alone don't show whether spin–orbit coupling has inverted the bands."], "caution": "The crystal's structure or ground state is in some doubt; see the notes after the results.", "values": {"mean_charges_e": {"Sn": 0.94, "Se": -0.92, "S": -1.04}, "mean_basin_volumes_Å3": {"Sn": 23.3, "Se": 29.9, "S": 27.1}}, "structure": {"cell": {"a": 7.289, "b": 12.637, "c": 7.292, "beta": 109.5}, "sites": [["Sn", "4i", 0.2554, 0, 0.7449], ["Sn", "8j", 0.246, 0.3364, 0.7475], ["Se", "2a", 0, 0, 0], ["Se", "4g", 0, 0.33, 0], ["Se", "4h", 0, 0.1654, 0.5], ["S", "2d", 0, 0.5, 0.5]], "relaxed_in": "r²SCAN+rVV10", "starting_structure": "a calculated one from the Alexandria database"}, "ground_state": {"method": "r²SCAN+rVV10", "program": "our DFT code", "energy_above_hull_meV_per_atom": 54, "magnetic_order": "none"}, "notes_on_the_results": {"notes": ["The remaining notes are on the crystal's structure and ground state.", "The ground state's bands, in r²SCAN+rVV10, touch or overlap only slightly, and that functional can close a real gap."]}, "run_times": {"this_property": ["Our DFT code, r²SCAN+rVV10 single point with Bader charges (12 atoms, 5×5×5 k-mesh): 12 s on 16 vCPUs (AMD EPYC)."]}}